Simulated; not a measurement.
{"series": "Capture at the levels of Mg_Si–Ti_Si in 4H-SiC", "what_changes": "the charge", "about": "These values are gathered from the members' own records, and the series may have further members that aren't given here. A pair of members is compared in the methods that have both. The methods disagree on it if two put it in opposite orders, each by more than any stated margin, and it's otherwise too close to tell if one is within that margin. Signs are counted likewise. A percentage is null where the mean size is within the margin. Agreement between methods doesn't show that they're right.", "quantities": [{"quantity": "the level above the valence band, in eV", "methods_and_checks": ["DFT, in supercells of 120 to 224 sites, with the screened hybrid HSE06, r²SCAN with 1/ε∞ of exact exchange (DD-r²SCAN), the middle-range hybrid HISS and plain r²SCAN. Each has its own band edges and its own curves, along the line between the two charges' minima. A small v is a vacancy. HSE06's levels passed their lab check, missing 55 measured ones, mostly in Si, Ge and GaN, by 0.13 eV on average (10% of the gap), while HISS's and r²SCAN's failed it. HSE06's differences within a host missed by 0.14 eV, nearly their own mean size, its only three in oxides were about 0.4 eV too shallow, and no gate oxide or silicon nitride was checked."], "members": [{"member": "(+1/0)", "note": "It lies on the hexagonal site of Si and the quasi-cubic site of Si. Its own record has further notes. It's outside the gap in r²SCAN.", "HSE06": 0.18, "DD-r²SCAN": 0.32, "HISS": 0.39, "r²SCAN": -0.1}, {"member": "(0/-1)", "note": "It lies on the quasi-cubic site of Si and the quasi-cubic site of Si. Its own record has further notes.", "DD-r²SCAN": 0.77, "HISS": 0.86, "r²SCAN": 0.38}, {"member": "(-1/-2)", "note": "It lies on the quasi-cubic site of Si and the quasi-cubic site of Si.", "HSE06": 1.1, "DD-r²SCAN": 1.27, "HISS": 1.37, "r²SCAN": 0.83}]}, {"quantity": "the mean of the two charges' relaxation energies, in eV", "methods_and_checks": ["DFT, in supercells of 120 to 224 sites, with the screened hybrid HSE06, r²SCAN with 1/ε∞ of exact exchange (DD-r²SCAN), the middle-range hybrid HISS and plain r²SCAN. Each has its own band edges and its own curves, along the line between the two charges' minima. A small v is a vacancy. These missed their lab check: 20 in HSE06, mostly in GaN, were too large by 0.17 eV on average (53% of their mean), as an offset and not a factor, though changes within a host were good to 28%."], "members": [{"member": "(+1/0)", "note": "It lies on the hexagonal site of Si and the quasi-cubic site of Si. Its own record has further notes.", "HSE06": 0.28, "DD-r²SCAN": 0.31, "HISS": 0.39, "r²SCAN": 0.2}, {"member": "(0/-1)", "note": "It lies on the quasi-cubic site of Si and the quasi-cubic site of Si. Its own record has further notes.", "HSE06": 0.3, "DD-r²SCAN": 0.33, "HISS": 0.43, "r²SCAN": 0.23}, {"member": "(-1/-2)", "note": "It lies on the quasi-cubic site of Si and the quasi-cubic site of Si.", "HSE06": 0.37, "DD-r²SCAN": 0.39, "HISS": 0.48, "r²SCAN": 0.28}], "agreement": {"margin": 0.03, "all methods": {"on_each_member's_sign": {"agree": 3, "disagree": 0}, "on_each_pair's_order": {"disagree": 0}}, "DD-r²SCAN against HSE06": {"on_each_member's_sign": {"agree": 3, "disagree": 0}, "on_each_pair's_order": {"disagree": 0}, "mean_difference": 0.0267, "mean_absolute_difference_as_percent_of_the_mean_size": 8.4, "mean_absolute_difference_in_changes_between_members_as_percent_of_their_mean_size": 11.1}, "HISS against HSE06": {"on_each_member's_sign": {"agree": 3, "disagree": 0}, "on_each_pair's_order": {"disagree": 0}, "mean_difference": 0.117, "mean_absolute_difference_as_percent_of_the_mean_size": 36.8, "mean_absolute_difference_in_changes_between_members_as_percent_of_their_mean_size": 22.2}, "r²SCAN against HSE06": {"on_each_member's_sign": {"agree": 3, "disagree": 0}, "on_each_pair's_order": {"disagree": 0}, "mean_difference": -0.08, "mean_absolute_difference_as_percent_of_the_mean_size": 25.3, "mean_absolute_difference_in_changes_between_members_as_percent_of_their_mean_size": 22.2}}}, {"quantity": "the classical barrier to capturing a hole, in eV, where the level is in the gap and the curves give one under 2.5", "methods_and_checks": ["DFT, in supercells of 120 to 224 sites, with the screened hybrid HSE06, r²SCAN with 1/ε∞ of exact exchange (DD-r²SCAN), the middle-range hybrid HISS and plain r²SCAN. Each has its own band edges and its own curves, along the line between the two charges' minima. A small v is a vacancy. These missed their lab check: half of 16 in HSE06 were 0.12 to 2.3 eV where the measured activation energy is under 0.09, so a high one doesn't show that the real capture is slow."], "members": [{"member": "(+1/0)", "note": "It lies on the hexagonal site of Si and the quasi-cubic site of Si. Its own record has further notes.", "HSE06": 0.01, "DD-r²SCAN": 0.0, "HISS": 0.0}, {"member": "(0/-1)", "note": "It lies on the quasi-cubic site of Si and the quasi-cubic site of Si. Its own record has further notes. HSE06's, DD-r²SCAN's, HISS's and r²SCAN's rest on an extended curve.", "r²SCAN": 0.04}, {"member": "(-1/-2)", "note": "It lies on the quasi-cubic site of Si and the quasi-cubic site of Si. HSE06's, DD-r²SCAN's, HISS's and r²SCAN's rest on an extended curve."}]}]}